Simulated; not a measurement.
{"formula": "AgMoO2(PO4)", "space_group": "P2_1/c", "property": "point defect", "of": {"defect": "Nb on Mo's site", "site": ["Mo", "4e", 0.3759, 0.6019, 0.1311]}, "method": {"name": "r²SCAN supercell at one k-point, searched from several starting structures in PBEsol, relaxed in VASP, given its energies by single points in our DFT code, corrected for its size, and set against HSE06's band edges", "program": "VASP 6.6.1 for the supercells' structures, with our DFT code for their energies, our DFT code for the band edges and the permittivity, and pydefect 0.10.1 for the correction", "known_error": "Twenty-four acceptors' levels were 0.26 eV from measured ones on average, and mostly too deep, and localised holes were up to 0.8 eV too deep; formation energies were 0.5 eV off for Schottky and Frenkel pairs, nearly all in halides, and a like calculation of neutral oxygen vacancies was 0.8 eV off. All those tests but the oxygen vacancies' had VASP's energies for the supercells, and not our DFT code's. The cells weren't relaxed again in our DFT code, which would usually change the energies only slightly. A capture's relaxation and emission peak are more sensitive to that."}, "notes": ["Charges from +1 to −1 were calculated, in a supercell of 144 atoms whose images lie 12.7 Å apart. There, at one mean-value k-point, away from Γ, VASP relaxed eleven defect structures with PBEsol, and then, with r²SCAN, the best at each charge that the defect held. A relaxation stops, often at its first step in the second functional, once it is predicted to gain under 4 meV more in the first or 8 meV in the second, and that gain is counted. One that runs out of steps may have up to 50 meV left. The size correction (after Kumagai and Oba) uses a static permittivity of 12.9 to 18.3 by axis. Of two sites it is on the one that is lowest at a charge of −1, by 0.15 eV in PBEsol. Its other charges were started only there, and on another site its levels may differ.", "Where Nb has a partly filled d or f shell, its levels are less sure, since r²SCAN misplaces such a shell.", "This Nb has no valence electron left to give once the defect's charge is −1, so at +1 the further holes are on the host's atoms. Only the nearest neighbours are listed, so longer bonds may be left out. In such a compound of Mo, HSE06's gap may be too wide as well as too narrow, and the levels' depths err with it. The edges' error also passes into the formation energies of charged states, and of those with a shallow or localised carrier.", "The remaining notes are on the crystal's structure and ground state.", "r²SCAN puts Cu's and Ag's filled d levels too high, so such a compound's gap is typically 0.8 to 1.5 eV too narrow, and can close."], "caution": "Some of these results are doubtful; see the notes after them.", "values": {"host_band_gap_eV": 3.35, "stable_charges": [1, 0, -1], "transition_levels": [{"charges": "+1/0", "above_valence_band_eV": null, "below_conduction_band_eV": null}, {"charges": "0/-1", "above_valence_band_eV": 1.2, "below_conduction_band_eV": 2.16, "kind": "hole localised at the defect"}], "formation_energy_with_fermi_level_at_valence_band_top_eV": {"+1": 1.72, "0": 1.73, "-1": 2.93}, "formation_energy_with_fermi_level_in_mid_gap_eV": 1.25, "growth_for_these_energies": {"favours_the_defect": "most", "chemical_potentials_from_elements_at_0_K_eV": {"Nb": -7.89, "Mo": -5.15}, "in_equilibrium_with": ["elemental Ag", "O₂ gas at 1000 K and 1 bar", "solid NbO(PO₄) from the Materials Project"]}, "unpaired_electrons": {"+1": 0, "0": 1, "-1": 0}, "capture_of_a_carrier": {"charge_before": 0, "captures": "electron", "zero_phonon_line_eV": 2.16, "relaxation_energy_eV": 0.83, "mean_phonon_energy_meV": 62, "huang_rhys_factor": null, "classical_barrier_to_nonradiative_capture_eV": 0.53, "emission_peak_if_radiative_eV": 1.32, "emission_width_at_300_K_eV": 0.59}}, "structure": {"cell": {"a": 6.346, "b": 11.924, "c": 13.408, "beta": 115.66}, "sites": [["Ag", "4e", 0.0829, 0.213, 0.1255], ["Ag", "4e", 0.3725, 0.7019, 0.8587], ["Mo", "4e", 0.1438, 0.1014, 0.8851], ["Mo", "4e", 0.3759, 0.6019, 0.1311], ["P", "4e", 0.1897, 0.1129, 0.4356], ["P", "4e", 0.3663, 0.5414, 0.6233], ["O", "4e", 0.0373, 0.1644, 0.7556], ["O", "4e", 0.0626, 0.5683, 0.1208], ["O", "4e", 0.1072, 0.9613, 0.8581], ["O", "4e", 0.1492, 0.6164, 0.5959], ["O", "4e", 0.1957, 0.2374, 0.4656], ["O", "4e", 0.2741, 0.6752, 0.0078], ["O", "4e", 0.2918, 0.0704, 0.0624], ["O", "4e", 0.2955, 0.096, 0.3526], ["O", "4e", 0.3342, 0.0509, 0.5429], ["O", "4e", 0.444, 0.7037, 0.2316], ["O", "4e", 0.4765, 0.1083, 0.9174], ["O", "4e", 0.4961, 0.5248, 0.7476]], "relaxed_in": "r²SCAN", "starting_structure": "a calculated one from the Materials Project"}, "ground_state": {"method": "r²SCAN", "program": "our DFT code", "energy_above_hull_meV_per_atom": 0, "magnetic_order": "none"}, "notes_on_the_results": {"notes": ["Aligned by the mean electrostatic potential, HSE06's valence-band top lies 0.84 eV below r²SCAN's, and its conduction-band bottom 0.37 eV above r²SCAN's, whose gap is 2.15 eV with the supercell's settings. Unless it is said below, a deep level stays put while those edges move, so its depth changes by that edge's shift.", "The formation energies and levels are from single points in our DFT code with r²SCAN, at the same k-point, on the structures that VASP relaxed: the perfect cell's and the defect's at charges of +1, 0 and −1, and also as the trapped hole distorts it. The elements' energies are our DFT code's too, as the chemical potentials are. The structures, the spins, the orbitals that decide which states count and the relaxation that follows a capture are VASP's. So are r²SCAN's own gap and band edges above, and the energy by which the perfect crystal traps a carrier, which therefore compares only roughly with the energies here.", "The level (+1/0) isn't settled, since if the localised hole comes out too deep, it comes out too near the valence band. The crossing (+1/−1) doesn't depend on that, and lies 0.61 eV above the valence-band top. At the level (0/−1) the hole is localised on a single Ag (one with 4 O neighbours). Its energy is taken from the orbital that it empties, in the distorted cell with that orbital filled, since r²SCAN would spread it out, and moves with the valence-band top from r²SCAN to HSE06.", "At a charge of −1, it has 6 O at 1.82 to 2.22 Å, where Mo had 6 O at 1.72 to 2.13 Å. At a charge of +1, it has 6 O at 1.93 to 2.03 Å, where Mo had 6 O at 1.72 to 2.13 Å, and lies 0.5 Å off the site, and one Ag atom has moved 1.0 Å away from the defect's site, and two O have formed a bond of 1.52 Å. At a charge of 0 the defect has the localised hole. 61% of its orbital is on one Ag, with 15% on one O nearby. The Ag's 4 bonds to O, of 2.36 to 2.61 Å, shorten by between 0.00 and 0.30 Å. The Ag moves 0.33 Å relative to those neighbours.", "At a charge of 0 the defect can capture an electron from the conduction-band bottom, which frees 2.16 eV. The atoms then move, by 5.2 amu^½ Å in mass-weighted distance, and give 0.83 eV to phonons, so the emission peaks at 1.32 eV. Of that relaxation, 0.25 eV is the correction for the cell's size, mostly for the ions' polarisation beyond it. The motion and its forces are only those within the cell. By the forces that set off that motion, the phonons' mean energy is 62 meV, and so the Huang–Rhys factor is 13. That makes the band 0.54 eV wide at half its height in the cold, and 0.59 eV at 300 K. The two states' parabolas cross 0.53 eV up, which is the classical barrier to capture without light. Any error in HSE06's gap passes into these energies. Stiff modes rule the phonons' mean energy, and far softer ones the atoms' motion, so that Huang–Rhys factor can't be trusted. This isn't the light of a transition within Nb's own d or f shells, which wasn't calculated. The electron is taken from its band's edge, though by this method it first traps itself in this crystal, by 0.52 eV, which would lower the zero-phonon line by as much. In our tests in GaN, this method's emission peaks were 0.15 to 0.9 eV too low.", "By this method a hole also traps itself in the perfect crystal, by 0.62 eV, so no more than the rest of its depth binds it to the defect.", "These numbers aren't settled, and are only for information. Counted from the valence-band top, the runs put the level (+1/0) at 0.01 eV.", "O₂ is taken as no richer than at 1000 K and 1 bar, and all else is at 0 K. With the Fermi level less than 0.42 eV below the conduction-band bottom its energy is below zero, so it would form until it had pushed the Fermi level back."]}, "run_times": {"this_property": ["Our DFT code, r²SCAN single point (72 atoms, 12 k-points): 20 s on 16 vCPUs (Intel Xeon).", "Our DFT code, HSE06 single point with band energies (72 atoms, 6 k-points, bands at 1 k-point): 4.4 min on 32 vCPUs (Intel Xeon).", "Our DFT code, r²SCAN single point with band energies (72 atoms, 24 k-points, bands at 4 k-points): 16 s on 16 vCPUs (AMD EPYC).", "Our DFT code, r²SCAN DFPT Γ-point phonons, permittivity and Born charges with their ground state (72 atoms, 20 k-points, further k-points of its own for the field's response): 19 min on 16 vCPUs (Intel Xeon).", "pydefect, finite-size charge corrections, 20 runs: 2 to 5 s each on 4 vCPUs, summing to 49 s.", "Our DFT code, r²SCAN single point, 5 runs (144 atoms, 1 k-point): from 70 s (charged cell) to 10 min (spin-polarised) on 4 vCPUs (Intel Xeon), summing to 22 min.", "Our DFT code, r²SCAN single point with band energies (72 atoms, 24 k-points, bands at 12 k-points): 5.2 min on 4 vCPUs (Intel Xeon).", "Its runs, timed or not, include those on the perfect crystal, and any on an element, but not those behind its hull of competing phases."]}}